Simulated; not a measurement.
{"formula": "Fe5NiAl6", "space_group": "Cmmm", "property": "magnetic moments under pressure", "method": {"name": "r²SCAN, from cells of slightly less and more volume with the shape and atoms relaxed, at 0 K", "program": "dft", "known_error": "In our tests of r²SCAN on three strongly magnetic metals, the net moment's fall with pressure was within 12% of the measured one in two of them, but three times too small in YFe₂, and in 29 crystals whose d ln m/d ln V was 1 or more, another meta-GGA found no magnetic order in half, and typically differed by a factor of two in the rest."}, "notes": ["The remaining notes are on the crystal's structure and ground state.", "r²SCAN puts the magnetic metals Cr, Fe and Co too low in energy beside many of their compounds, so one that has been made can seem unstable, most of all where that element is among its competing phases.", "r²SCAN can give a metal moments that are too large, or that the real one lacks, and can choose the wrong order."], "caution": "The crystal's structure or ground state is in some doubt; see the notes after the results.", "values": {"log_moment_slope_with_log_volume": 1.18, "hydrostatic_bulk_modulus_GPa": 138}, "structure": {"cell": {"a": 3.782, "b": 11.419, "c": 6.991}, "sites": [["Fe", "2a", 0, 0, 0], ["Fe", "4i", 0, 0.3349, 0], ["Fe", "4j", 0, 0.3338, 0.5], ["Ni", "2d", 0, 0, 0.5], ["Al", "4l", 0, 0.5, 0.2622], ["Al", "8n", 0, 0.1661, 0.2581]], "relaxed_in": "r²SCAN", "starting_structure": "a calculated one from the Alexandria database"}, "ground_state": {"method": "r²SCAN", "program": "dft", "energy_above_hull_meV_per_atom": 44, "magnetic_order": "ferrimagnetic"}, "notes_on_the_results": {"notes": ["With 2% less and more volume (steps of 0.02 in ln V), and the shape and atoms relaxed, in the same magnetic order, the pressure changes by +2.88 and −2.65 GPa, which is a bulk modulus of 138 GPa. Each 1% of volume changes a by 0.28%, b by 0.28% and c by 0.44%.", "The integral of the spin density's size, which is 1.11 μB per atom, changes by −2.40% when squeezed and by +2.31% when stretched, so d ln m/d ln V is 1.18. The net moment changes by −0.025 and +0.020 μB per formula unit.", "The remaining notes are on the crystal's structure and ground state.", "The crystal's relaxation moved far from the starting structure."]}, "run_times": {"this_property": ["r²SCAN relaxation in a fixed cell, 8 runs (12 atoms, 540 k-points, spin-polarised): from 22 s to 34 s (both of those: 3 steps) on 16 vCPUs (AMD EPYC), summing to 3.5 min."]}}